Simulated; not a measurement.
{"formula": "Zr3MoRh2", "space_group": "P4/mmm", "property": "Bader charges", "method": {"name": "r²SCAN, with Bader's analysis of the density", "program": "our DFT code", "known_error": "In our tests on over 100 crystals, our DFT code's and VASP's mean charges of an element differed by 0.01 e in the median, and by about 0.3 e at most, in perchlorates, where our DFT code's match a calculation with all the electrons."}, "notes": ["Sites are numbered by element in the order of the structure's list, and are given only where an element's atoms differ by 0.05 e or more.", "A Bader charge is not an oxidation state: in a salt it's usually smaller, and in an alloy it also counts how the atoms share the space.", "Our own script averages the atoms' charges, and gives any maximum of the density on a bond between two like atoms of a non-metal or metalloid to those atoms.", "Electrons between the atoms, as in an electride, count as an atom's unless the density has a maximum there."], "caution": "The crystal's structure or ground state is in some doubt; see the notes after the results.", "values": {"mean_charges_e": {"Zr": 1.41, "Mo": -1.17, "Rh": -1.53}, "charges_of_unlike_sites_e": {"Zr1": 1.63, "Zr2": 1.3}, "mean_basin_volumes_Å3": {"Zr": 14.0, "Mo": 21.7, "Rh": 22.0}}, "structure": {"cell": {"a": 3.317, "c": 9.787}, "sites": [["Zr", "1a", 0, 0, 0], ["Zr", "2g", 0, 0, 0.3352], ["Mo", "1d", 0.5, 0.5, 0.5], ["Rh", "2h", 0.5, 0.5, 0.1577]], "relaxed_in": "r²SCAN", "starting_structure": "a calculated one from the Alexandria database"}, "ground_state": {"method": "r²SCAN", "program": "our DFT code", "energy_above_hull_meV_per_atom": 20, "magnetic_order": "none"}, "notes_on_the_results": {"notes": ["The remaining notes are on the crystal's structure and ground state.", "Another structure of this formula, one built by analogy with a form of Hf₃MoRh₂, in space group P-3m1, lies 7 meV per atom below the crystal."]}, "run_times": {"this_property": ["Our DFT code, r²SCAN single point with Bader charges (6 atoms, 864 k-points): 17 s on 4 vCPUs (AMD EPYC)."]}}